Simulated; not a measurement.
{"material": "Ca₀.₅Pb₀.₅TiO₃/KTa₀.₇₅Nb₀.₂₅O₃ on Ca₀.₅Pb₀.₅TiO₃(001)", "family": "junctions of perovskite oxides", "design": {"substrate": "Ca0.5Pb0.5TiO3", "face": "001", "first": "Ca0.5Pb0.5TiO3", "second": "KTa0.75Nb0.25O3"}, "junction": "Ca₀.₅Pb₀.₅TiO₃/KTa₀.₇₅Nb₀.₂₅O₃ on Ca₀.₅Pb₀.₅TiO₃(001)", "structure": "perovskite", "substrate": "Ca₀.₅Pb₀.₅TiO₃", "face": "(001)", "method": {"program": "dft", "version": "0.2.0 for most permittivities and relaxations of superlattices", "settings": "PAW at 520 eV. Each layer is relaxed in r²SCAN as a strained bulk crystal. Its band edges are those of a dielectric-dependent hybrid, which is PBE0 with its share of exact exchange set once to the inverse of the layer's electronic permittivity in r²SCAN. r²SCAN adds the shifts from a finer k-mesh and from spin–orbit coupling. The potentials at the atoms of an r²SCAN superlattice line up the two layers, whose middles are held while the interfaces relax, and the barriers are the mean of its two interfaces'."}, "check_against_measurements": {"summary": "The barrier for holes was compared with five measured junctions (Schafranek et al., 2011; Treske et al., 2015; Baniecki et al., 2017; Kim et al., 2019; Hoffmann et al., 2026), which are too few for a verdict. Two of the five are photoemission values that their authors think 0.3 and 0.4 eV too small, and two more junctions were left out since laboratories disagree. Its mean error was 0.58 eV in a value, more than the measured values' mean size of 0.34 eV, and 0.43 eV in a change between two junctions, which beats predicting no change (0.73 eV) only through one of the five. Two barriers calculated as 1.1 eV were measured as 0.16 and 0.30 eV, and one calculated as −0.54 eV as 0.15 eV. HSE06, which hadn't been chosen beforehand, did better on the same five, with 0.37 eV in a value and 0.16 eV in a change. The barrier for electrons did worse than predicting no change, with a mean error of 1.2 eV on six junctions, whose values were derived from valence offsets and gaps, or from tunnelling fits that their authors call underestimates (Kim et al., 2017 and 2019; Cho et al., 2021). Alloys and the gaps are unchecked.", "properties": {"barrier for holes": {"bar": "missed, with too few cases, an error in a change of 0.43 eV, against a bar of 0.35 and 0.73 for predicting no change, and an error in a value of 0.58 eV, against a bar of 0.17", "least_change_taken_as_resolved": "0.75 eV"}}, "failed": {"barrier for electrons": "an error in a change of 0.83 eV, against a bar of 0.13 and 0.27 for predicting no change"}}, "warnings": "An alloy is one small ordered cell, the interfaces are undoped, and the atoms don't vibrate. Whether a layer could be grown, or would relax its strain, separate or take another structure, is untested. Each bulk layer keeps a centre of inversion, so a ferroelectric is calculated unpolarised. The superlattice's free planes can polarise. In five junctions with a titanate, barring their moves in the plane changed the r²SCAN line-up by up to 0.05 eV. Relaxed in the DFT code's r²SCAN, eleven alloys' lattice constants lay from 0.1% below to 0.8% above the interpolated ones, so an alloy's strains can be out by that much. Two B cations in equal amounts are in rock-salt order, whose gap may be far from a random alloy's. The layers share an AO plane at one interface and a BO₂ plane at the other, and the barriers are the mean of the two. Those planes leave no charge even where the cations' valences differ, so any electron gas is left out.", "definitions": "The barrier for electrons is the second layer's conduction edge less the first's, and that for holes is the first's valence edge less the second's. Of the four methods, the last is the result, and the only one that the check against measurements speaks of. The substrate only sets the lattice in the plane. Strain is positive under tension, against a lattice that in an alloy is interpolated linearly between calculated ones.", "barriers_from_the_first_layer_into_the_second_eV": {"r²SCAN": {"electrons": -0.251, "holes": 1.18}, "HSE06": {"electrons": -0.451, "holes": 1.517}, "dielectric-dependent hybrid": {"electrons": -0.249, "holes": 1.638}, "that hybrid with spin–orbit coupling": {"electrons": -0.283, "holes": 1.647}}, "calculated_alignment": "staggered (type II)", "layers": [{"material": "Ca₀.₅Pb₀.₅TiO₃", "is_an_ordered_model_of_an_alloy": true, "strains_along_the_cell_vectors_in_the_plane_percent": [0.0, 0.0], "principal_strains_in_the_plane_percent": [0.0, 0.0], "strain_along_the_growth_percent": 0.21, "mean_bonds_A": {"Ti–O": 1.963}, "mean_B_O_B_angles_degrees": {"in the plane": 163.4, "across the plane": 162.0}, "electronic_permittivity_r2scan": 6.59, "share_of_exact_exchange": 0.152, "orbitals_of_the_edges_r2scan": {"valence": {"O 2p": 0.711, "Pb 6s": 0.286}, "conduction": {"O 2p": 0.008, "Ti 3d": 0.99}}, "gap_eV": {"r²SCAN": 1.48, "HSE06": 2.269, "dielectric-dependent hybrid": 2.252, "that hybrid with spin–orbit coupling": 2.221}, "structure_before_relaxing_A": {"symbols": ["O", "O", "O", "O", "O", "O", "O", "O", "O", "O", "O", "O", "Ti", "Ti", "Ti", "Ti", "Ca", "Pb", "Ca", "Pb"], "cell": [[5.483, 0.0, 0.0], [0.0, 5.483, 0.0], [0.0, 0.0, 7.754]], "positions": [[1.233675, 1.507825, -0.193853], [3.975175, 1.233675, 0.193853], [1.507825, 4.249325, -0.193853], [4.249325, 3.975175, 0.193853], [0.274145, 0.0, 1.9385], [2.467355, 2.7415, 1.9385], [1.233675, 1.507825, 4.070853], [3.975175, 1.233675, 3.683147], [1.507825, 4.249325, 4.070853], [4.249325, 3.975175, 3.683147], [-0.274145, 0.0, 5.8155], [3.015645, 2.7415, 5.8155], [0.0, 0.0, 0.0], [2.7415, 2.7415, 0.0], [0.0, 0.0, 3.877], [2.7415, 2.7415, 3.877], [2.7415, 0.0, 1.9385], [0.0, 2.7415, 1.9385], [2.7415, 0.0, 5.8155], [0.0, 2.7415, 5.8155]]}, "structure_after_relaxing_A": {"symbols": ["O", "O", "O", "O", "O", "O", "O", "O", "O", "O", "O", "O", "Ti", "Ti", "Ti", "Ti", "Ca", "Pb", "Ca", "Pb"], "cell": [[5.483, 0.0, 0.0], [0.0, 5.483, 0.0], [0.0, 0.0, 7.770017]], "positions": [[1.258987, 1.482702, 7.64466], [3.942159, 1.200659, 0.275511], [1.540841, 4.282341, 7.494506], [4.224013, 4.000298, 0.125357], [0.316321, -0.082954, 1.942504], [2.507193, 2.912095, 1.942504], [1.258987, 1.482702, 4.010365], [3.942159, 1.200659, 3.609498], [1.540841, 4.282341, 4.160519], [4.224013, 4.000298, 3.759652], [5.166679, 0.082954, 5.827513], [2.975807, 2.570905, 5.827513], [-0.0, -0.0, 0.0], [2.7415, 2.7415, 0.0], [-0.0, -0.0, 3.885008], [2.7415, 2.7415, 3.885008], [2.731807, -0.114034, 1.942504], [-0.035081, 2.679657, 1.942504], [2.751193, 0.114034, 5.827513], [0.035081, 2.803343, 5.827513]]}}, {"material": "KTa₀.₇₅Nb₀.₂₅O₃", "is_an_ordered_model_of_an_alloy": true, "strains_along_the_cell_vectors_in_the_plane_percent": [-2.87, -2.87], "principal_strains_in_the_plane_percent": [-2.87, -2.87], "strain_along_the_growth_percent": 1.13, "mean_bonds_A": {"Ta–O": 1.965, "Nb–O": 1.966}, "mean_B_O_B_angles_degrees": {"in the plane": 179.8, "across the plane": 180.0}, "electronic_permittivity_r2scan": 5.03, "share_of_exact_exchange": 0.199, "orbitals_of_the_edges_r2scan": {"valence": {"O 2p": 0.999}, "conduction": {"Ta 5d": 0.448, "Nb 4d": 0.547}}, "gap_eV": {"r²SCAN": 2.409, "HSE06": 3.335, "dielectric-dependent hybrid": 3.64, "that hybrid with spin–orbit coupling": 3.585}, "structure_before_relaxing_A": {"symbols": ["O", "O", "O", "O", "O", "O", "O", "O", "O", "O", "O", "O", "Ta", "Ta", "Ta", "Nb", "K", "K", "K", "K"], "cell": [[5.483, 0.0, 0.0], [0.0, 5.483, 0.0], [0.0, 0.0, 8.123694]], "positions": [[1.233675, 1.507825, -0.203098], [3.975175, 1.233675, 0.203098], [1.507825, 4.249325, -0.203098], [4.249325, 3.975175, 0.203098], [0.274142, 0.0, 2.030923], [2.467358, 2.7415, 2.030923], [1.233675, 1.507825, 4.264945], [3.975175, 1.233675, 3.858749], [1.507825, 4.249325, 4.264945], [4.249325, 3.975175, 3.858749], [-0.274142, 0.0, 6.09277], [3.015642, 2.7415, 6.09277], [0.0, 0.0, 0.0], [2.7415, 2.7415, 0.0], [0.0, 0.0, 4.061847], [2.7415, 2.7415, 4.061847], [2.7415, 0.0, 2.030923], [0.0, 2.7415, 2.030923], [2.7415, 0.0, 6.09277], [0.0, 2.7415, 6.09277]]}, "structure_after_relaxing_A": {"symbols": ["O", "O", "O", "O", "O", "O", "O", "O", "O", "O", "O", "O", "Ta", "Ta", "Ta", "Nb", "K", "K", "K", "K"], "cell": [[5.483, 0.0, 0.0], [0.0, 5.483, 0.0], [-2.4e-05, 1.2e-05, 8.073043]], "positions": [[1.36789, 1.372378, 8.073013], [4.110627, 1.367907, 4.2e-05], [1.372349, 4.115105, 8.073001], [4.115086, 4.110634, 2.9e-05], [2.7e-05, 1.4e-05, 2.020365], [2.741477, 2.741509, 2.013996], [1.369254, 1.373636, 4.036552], [4.109326, 1.369239, 4.036482], [1.37365, 4.113773, 4.036561], [4.113722, 4.109376, 4.03649], [5.482949, -1e-06, 6.052678], [2.741499, 2.741504, 6.059047], [-0.0, -0.0, -0.0], [2.7415, 2.7415, -0.0], [-1.2e-05, 6e-06, 4.036521], [2.741488, 2.741506, 4.036521], [2.741482, -1.5e-05, 2.020783], [5e-06, 2.741516, 2.020786], [2.741494, 2.8e-05, 6.052259], [-2.8e-05, 2.741497, 6.052257]]}}], "superlattice": {"thicknesses_A": {"Ca₀.₅Pb₀.₅TiO₃": 21.4, "KTa₀.₇₅Nb₀.₂₅O₃": 26.2}, "atoms_held": [1, 3, 6, 8, 11, 14, 17, 20, 23, 26, 29, 31, 34, 36, 39, 42, 45, 48, 51, 53, 56, 59, 63, 66, 70, 73, 76, 79, 82, 85, 89, 92, 95, 98, 102, 105, 108, 111, 115, 118], "structure_before_relaxing_A": {"symbols": ["O", "O", "O", "O", "O", "O", "O", "O", "O", "O", "O", "O", "O", "O", "O", "O", "O", "O", "O", "O", "O", "O", "O", "O", "O", "O", "O", "O", "O", "O", "O", "O", "O", "Ti", "Ti", "Ti", "Ti", "Ti", "Ti", "Ti", "Ti", "Ti", "Ti", "Ti", "Ca", "Ca", "Ca", "Pb", "Pb", "Pb", "Ca", "Ca", "Pb", "Pb", "Pb", "O", "O", "O", "O", "O", "O", "O", "O", "O", "O", "O", "O", "O", "O", "O", "O", "O", "O", "O", "O", "O", "O", "O", "O", "O", "O", "O", "O", "O", "O", "O", "O", "O", "O", "O", "O", "O", "O", "O", "Ta", "Ta", "Ta", "Ta", "Ta", "Ta", "Ta", "Ta", "Ta", "Ta", "Nb", "Nb", "Nb", "K", "K", "K", "K", "K", "K", "K", "K", "K", "K", "K", "K", "K"], "cell": [[5.483, 0.0, 0.0], [0.0, 5.483, 0.0], [-7.8e-05, 3.9e-05, 47.604936]], "positions": [[1.258909, 1.482741, 47.47958], [1.258987, 1.482702, 7.64466], [1.258987, 1.482702, 15.414677], [3.942159, 1.200659, 8.045528], [3.942159, 1.200659, 15.815545], [1.540763, 4.28238, 47.329426], [1.540841, 4.282341, 7.494506], [1.540841, 4.282341, 15.264523], [4.224013, 4.000298, 7.895374], [4.224013, 4.000298, 15.665391], [0.316321, 5.400046, 1.942504], [0.316321, 5.400046, 9.712521], [0.316321, 5.400046, 17.482538], [2.507193, 2.912095, 1.942504], [2.507193, 2.912095, 9.712521], [2.507193, 2.912095, 17.482538], [1.258987, 1.482702, 4.010365], [1.258987, 1.482702, 11.780382], [1.258987, 1.482702, 19.550399], [3.942159, 1.200659, 3.609498], [3.942159, 1.200659, 11.379515], [3.942159, 1.200659, 19.149532], [1.540841, 4.282341, 4.160519], [1.540841, 4.282341, 11.930536], [1.540841, 4.282341, 19.700553], [4.224013, 4.000298, 3.759652], [4.224013, 4.000298, 11.529669], [4.224013, 4.000298, 19.299686], [5.166679, 0.082954, 5.827513], [5.166679, 0.082954, 13.59753], [2.975807, 2.570905, 5.827513], [2.975807, 2.570905, 13.59753], [2.975807, 2.570905, 21.367547], [-0.0, -0.0, 0.0], [-0.0, 5.483, 7.770017], [-0.0, 5.483, 15.540034], [2.7415, 2.7415, 7.770017], [2.7415, 2.7415, 15.540034], [-0.0, 5.483, 3.885008], [-0.0, 5.483, 11.655025], [-0.0, 5.483, 19.425042], [2.7415, 2.7415, 3.885008], [2.7415, 2.7415, 11.655025], [2.7415, 2.7415, 19.425042], [2.731807, 5.368966, 1.942504], [2.731807, 5.368966, 9.712521], [2.731807, 5.368966, 17.482538], [5.447919, 2.679657, 1.942504], [5.447919, 2.679657, 9.712521], [5.447919, 2.679657, 17.482538], [2.751193, 0.114034, 5.827513], [2.751193, 0.114034, 13.59753], [0.035081, 2.803343, 5.827513], [0.035081, 2.803343, 13.59753], [0.035081, 2.803343, 21.367547], [1.367908, 1.372369, 23.385778], [1.367884, 1.372381, 31.458821], [1.36786, 1.372393, 39.531864], [4.110621, 1.36791, 23.38585], [4.110597, 1.367922, 31.458893], [4.110573, 1.367934, 39.531936], [4.110627, 1.367907, 4.2e-05], [1.372367, 4.115096, 23.385766], [1.372343, 4.115108, 31.458809], [1.372319, 4.11512, 39.531852], [4.11508, 4.110637, 23.385837], [4.115056, 4.110649, 31.45888], [4.115032, 4.110661, 39.531923], [4.115086, 4.110634, 2.9e-05], [2.1e-05, 5.483017, 25.406173], [-3e-06, 2.9e-05, 33.479216], [-2.7e-05, 4.1e-05, 41.552259], [2.741471, 2.741512, 25.399804], [2.741447, 2.741524, 33.472847], [2.741423, 2.741536, 41.54589], [1.369248, 1.373639, 27.42236], [1.369224, 1.373651, 35.495403], [1.3692, 1.373663, 43.568446], [4.10932, 1.369242, 27.42229], [4.109296, 1.369254, 35.495333], [4.109272, 1.369266, 43.568376], [1.373644, 4.113776, 27.422369], [1.37362, 4.113788, 35.495412], [1.373596, 4.1138, 43.568455], [4.113716, 4.109379, 27.422298], [4.113692, 4.109391, 35.495341], [4.113668, 4.109403, 43.568384], [-3.3e-05, 5.48299, 21.365443], [5.482943, 5.483002, 29.438486], [5.482919, 5.483014, 37.511529], [5.482895, 5.483026, 45.584572], [2.741493, 2.741507, 29.444855], [2.741469, 2.741519, 37.517898], [2.741445, 2.741531, 45.590941], [-6e-06, 5.483003, 23.385808], [-3e-05, 5.483015, 31.458851], [-5.4e-05, 5.483027, 39.531894], [2.741494, 2.741503, 23.385808], [2.74147, 2.741515, 31.458851], [2.741446, 2.741527, 39.531894], [2.7415, 2.7415, 0.0], [-1.8e-05, 5.483009, 27.422329], [-4.2e-05, 5.483021, 35.495372], [-6.6e-05, 5.483033, 43.568415], [2.741482, 2.741509, 27.422329], [2.741458, 2.741521, 35.495372], [2.741434, 2.741533, 43.568415], [2.741476, 5.482988, 25.406591], [2.741452, 5.483, 33.479634], [2.741428, 5.483012, 41.552677], [-1e-06, 2.741519, 25.406594], [-2.5e-05, 2.741531, 33.479637], [-4.9e-05, 2.741543, 41.55268], [2.741512, 1.9e-05, 21.365024], [2.741488, 3.1e-05, 29.438067], [2.741464, 4.3e-05, 37.51111], [2.74144, 5.5e-05, 45.584153], [-3.4e-05, 2.7415, 29.438065], [-5.8e-05, 2.741512, 37.511108], [5.482918, 2.741524, 45.584151]]}, "structure_after_relaxing_A": {"symbols": ["O", "O", "O", "O", "O", "O", "O", "O", "O", "O", "O", "O", "O", "O", "O", "O", "O", "O", "O", "O", "O", "O", "O", "O", "O", "O", "O", "O", "O", "O", "O", "O", "O", "Ti", "Ti", "Ti", "Ti", "Ti", "Ti", "Ti", "Ti", "Ti", "Ti", "Ti", "Ca", "Ca", "Ca", "Pb", "Pb", "Pb", "Ca", "Ca", "Pb", "Pb", "Pb", "O", "O", "O", "O", "O", "O", "O", "O", "O", "O", "O", "O", "O", "O", "O", "O", "O", "O", "O", "O", "O", "O", "O", "O", "O", "O", "O", "O", "O", "O", "O", "O", "O", "O", "O", "O", "O", "O", "O", "Ta", "Ta", "Ta", "Ta", "Ta", "Ta", "Ta", "Ta", "Ta", "Ta", "Nb", "Nb", "Nb", "K", "K", "K", "K", "K", "K", "K", "K", "K", "K", "K", "K", "K"], "cell": [[5.483, 0.0, 0.0], [0.0, 5.483, 0.0], [-7.8e-05, 3.9e-05, 47.604936]], "positions": [[1.442363, 1.259418, 47.650954], [1.258987, 1.482702, 7.64466], [1.239596, 1.478505, 15.426569], [3.942159, 1.200659, 8.045528], [3.912993, 1.138578, 15.790211], [1.279929, 4.041524, 47.511629], [1.540841, 4.282341, 7.494506], [1.573665, 4.276568, 15.279688], [4.224013, 4.000298, 7.895374], [4.263278, 3.943153, 15.62439], [0.221026, 5.3568, 1.960157], [0.316321, 5.400046, 9.712521], [0.253017, 5.381353, 17.46333], [2.585917, 2.870863, 1.968473], [2.507193, 2.912095, 9.712521], [2.550294, 2.882088, 17.466278], [1.223983, 1.492387, 3.980242], [1.258987, 1.482702, 11.780382], [1.28344, 1.40967, 19.442508], [3.893768, 1.118125, 3.650998], [3.942159, 1.200659, 11.379515], [4.006524, 1.288009, 19.204396], [1.598046, 4.294309, 4.136797], [1.540841, 4.282341, 11.930536], [1.339319, 4.104325, 19.528524], [4.294175, 3.911225, 3.829186], [4.224013, 4.000298, 11.529669], [4.101263, 4.076839, 19.33086], [5.178322, 0.065837, 5.836301], [5.166679, 0.082954, 13.59753], [2.96902, 2.555141, 5.83622], [2.975807, 2.570905, 13.59753], [2.765469, 2.700473, 21.421204], [0.00354, -0.004626, -0.021616], [0.0, 5.483, 7.770017], [-0.045586, 5.538781, 15.527514], [2.7415, 2.7415, 7.770017], [2.737894, 2.798844, 15.518168], [-0.066866, 5.56181, 3.881811], [0.0, 5.483, 11.655025], [0.046216, 5.452134, 19.393118], [2.723379, 2.822567, 3.90886], [2.7415, 2.7415, 11.655025], [2.787037, 2.710292, 19.394064], [2.656352, 5.475618, 1.92825], [2.731807, 5.368966, 9.712521], [2.716664, 5.407906, 17.497546], [5.469491, 2.785812, 1.970138], [5.447919, 2.679657, 9.712521], [5.498229, 2.727897, 17.473478], [2.731794, 0.151853, 5.835339], [2.751193, 0.114034, 13.59753], [0.018305, 2.842758, 5.837379], [0.035081, 2.803343, 13.59753], [0.093537, 2.738442, 21.223733], [1.47513, 1.256094, 23.420884], [1.367884, 1.372381, 31.458821], [1.372792, 1.371998, 39.530207], [4.226418, 1.482167, 23.4549], [4.110597, 1.367922, 31.458893], [4.108599, 1.372122, 39.537368], [4.144086, 1.376895, 0.170123], [1.235696, 3.974371, 23.361657], [1.372343, 4.115108, 31.458809], [1.372547, 4.1078, 39.525502], [3.986508, 4.228117, 23.440371], [4.115056, 4.110649, 31.45888], [4.108438, 4.108057, 39.533338], [4.031182, 4.194268, 0.113778], [0.015394, 5.466369, 25.435351], [-3e-06, 2.9e-05, 33.479216], [0.009186, -0.00891, 41.53983], [2.722785, 2.749428, 25.425817], [2.741447, 2.741524, 33.472847], [2.728315, 2.745547, 41.542974], [1.3569, 1.385021, 27.447831], [1.369224, 1.373651, 35.495403], [1.362643, 1.377041, 43.57483], [4.096375, 1.354307, 27.432629], [4.109296, 1.369254, 35.495333], [4.100103, 1.360697, 43.532678], [1.388821, 4.125664, 27.454674], [1.37362, 4.113788, 35.495412], [1.377412, 4.111379, 43.594468], [4.128109, 4.092704, 27.443972], [4.113692, 4.109391, 35.495341], [4.114012, 4.098618, 43.559056], [-0.05897, 5.514023, 21.429868], [5.48008, 5.483754, 29.451128], [5.482919, 5.483014, 37.511529], [5.437334, 5.506272, 45.57858], [2.744355, 2.73836, 29.456529], [2.741469, 2.741519, 37.517898], [2.793315, 2.707135, 45.591811], [0.002838, 5.478312, 23.40452], [-3e-05, 5.483015, 31.458851], [4e-05, 5.480909, 39.570647], [2.760714, 2.733969, 23.415485], [2.74147, 2.741515, 31.458851], [2.740087, 2.740272, 39.480364], [2.727195, 2.742739, -0.093987], [0.00103, 5.480813, 27.435775], [-4.2e-05, 5.483021, 35.495372], [-0.004768, 5.478266, 43.639246], [2.740595, 2.74104, 27.441549], [2.741458, 2.741521, 35.495372], [2.741857, 2.733781, 43.47878], [2.744128, 5.484429, 25.449376], [2.741452, 5.483, 33.479634], [2.740169, 5.479326, 41.547751], [0.004203, 2.738773, 25.448639], [-2.5e-05, 2.741531, 33.479637], [-0.002135, 2.737928, 41.547662], [2.751567, -0.014598, 21.330347], [2.741876, -0.000544, 29.449079], [2.741464, 4.3e-05, 37.51111], [2.732041, -0.012378, 45.595702], [2e-05, 2.740539, 29.449054], [-5.8e-05, 2.741512, 37.511108], [5.480769, 2.732387, 45.591286]]}}, "run_times": ["r²SCAN relaxation of a strained layer in the DFT code, 4 runs (20 atoms): 30 to 126 s each on 16 vCPUs (AMD EPYC, Intel Xeon).", "r²SCAN bands and permittivity of a strained layer in the DFT code, 2 runs (20 atoms): 58 to 130 s each on 16 vCPUs (AMD EPYC, Intel Xeon).", "r²SCAN, HSE06, dielectric-dependent hybrid and spin–orbit levels of a strained layer in the DFT code, 2 runs (20 atoms): 116 to 120 s each on 16 vCPUs (AMD EPYC, Intel Xeon).", "r²SCAN relaxation of the superlattice (120 atoms): 359 s on 16 vCPUs (Intel Xeon)."]}